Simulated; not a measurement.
{"series": "The Σ3 (77-5)/(-1 -1 11)[1-10] asymmetric tilt boundary in rock salt crystals", "what_changes": "the crystal", "about": "These values are gathered from the members' own records, and the series may have further members that aren't given here. A pair of members is compared in the methods that have both. The methods disagree on it if two put it in opposite orders, each by more than any stated margin, and it's otherwise too close to tell if one is within that margin. Signs are counted likewise. A percentage is null where the mean size is within the margin. Agreement between methods doesn't show that they're right.", "quantities": [{"quantity": "the boundary's energy, in J/m²", "methods_and_checks": [{"for": ["MgO"], "about": "DFT at 0 K in the DFT code, on the lowest form that a search with potentials found, but for any that was set aside. r²SCAN relaxed it, and HSE06 and PBEsol are single points, scaled to their own bulk volumes. The boundary has the crystal's own composition. The parted faces keep the boundary's repeat, or a small multiple of it, with no larger reconstruction, and may keep part of the boundary. A larger repeat or a further search may find a weaker cut. Too few measurements could be compared to pass or fail our energies of oxides' boundaries. The mean error of r²SCAN was 0.83 J/m² for 2 loosely measured polycrystals, MgO and Al₂O₃ (45% of their size). Two or three ordered boundaries stood for each."}, {"for": ["TiN"], "about": "DFT at 0 K in the DFT code, on the lowest form that a search with potentials found, but for any that was set aside. r²SCAN relaxed it, and PBEsol and RPBE are single points, scaled to their own bulk volumes. The boundary has the crystal's own composition. The parted faces keep the boundary's repeat, or a small multiple of it, with no larger reconstruction, and may keep part of the boundary. A larger repeat or a further search may find a weaker cut. Our energies of conducting compounds' boundaries have no lab check, as we found no usable measurement."}], "members": [{"member": "MgO", "note": "Few or none of the search's random starts led straight to this form, so a lower one may well exist.", "r²SCAN": 2.56, "HSE06": 2.477, "PBEsol": 2.417}, {"member": "TiN", "r²SCAN": 2.471, "PBEsol": 2.634, "RPBE": 2.064}], "agreement": {"margin": 0.02, "all methods": {"on_each_member's_sign": {"agree": 2, "disagree": 0}, "on_each_pair's_order": {"agree": 0, "disagree": 1}}, "PBEsol against r²SCAN": {"on_each_member's_sign": {"agree": 2, "disagree": 0}, "on_each_pair's_order": {"agree": 0, "disagree": 1}, "mean_difference": 0.01, "mean_absolute_difference_as_percent_of_the_mean_size": 6.1, "mean_absolute_difference_in_changes_between_members_as_percent_of_their_mean_size": 343.8}}}, {"quantity": "the work of separation, in J/m²", "methods_and_checks": [{"for": ["MgO"], "about": "DFT at 0 K in the DFT code, on the lowest form that a search with potentials found, but for any that was set aside. r²SCAN relaxed it, and HSE06 and PBEsol are single points, scaled to their own bulk volumes. The boundary has the crystal's own composition. The parted faces keep the boundary's repeat, or a small multiple of it, with no larger reconstruction, and may keep part of the boundary. A larger repeat or a further search may find a weaker cut. Too few measurements could be compared to pass or fail our energies of oxides' boundaries. The mean error of r²SCAN was 0.83 J/m² for 2 loosely measured polycrystals, MgO and Al₂O₃ (45% of their size). Two or three ordered boundaries stood for each."}, {"for": ["TiN"], "about": "DFT at 0 K in the DFT code, on the lowest form that a search with potentials found, but for any that was set aside. r²SCAN relaxed it, and PBEsol and RPBE are single points, scaled to their own bulk volumes. The boundary has the crystal's own composition. The parted faces keep the boundary's repeat, or a small multiple of it, with no larger reconstruction, and may keep part of the boundary. A larger repeat or a further search may find a weaker cut. Our energies of conducting compounds' boundaries have no lab check, as we found no usable measurement."}], "members": [{"member": "MgO", "note": "Few or none of the search's random starts led straight to this form, so a lower one may well exist.", "r²SCAN": 1.8, "HSE06": 1.62, "PBEsol": 1.68}, {"member": "TiN", "r²SCAN": 2.5, "PBEsol": 2.57, "RPBE": 1.83}], "agreement": {"margin": 0.04, "all methods": {"on_each_member's_sign": {"agree": 2, "disagree": 0}, "on_each_pair's_order": {"agree": 1, "disagree": 0}}, "PBEsol against r²SCAN": {"on_each_member's_sign": {"agree": 2, "disagree": 0}, "on_each_pair's_order": {"agree": 1, "disagree": 0}, "mean_difference": -0.025, "mean_absolute_difference_as_percent_of_the_mean_size": 4.4, "mean_absolute_difference_in_changes_between_members_as_percent_of_their_mean_size": 27.1}}}, {"quantity": "the excess volume, in Å³/Å²", "methods_and_checks": [{"for": ["MgO"], "about": "DFT at 0 K in the DFT code, on the lowest form that a search with potentials found, but for any that was set aside. r²SCAN relaxed it, and HSE06 and PBEsol are single points, scaled to their own bulk volumes. The boundary has the crystal's own composition. The parted faces keep the boundary's repeat, or a small multiple of it, with no larger reconstruction, and may keep part of the boundary. A larger repeat or a further search may find a weaker cut. Too few measurements could be compared to pass or fail our energies of oxides' boundaries. The mean error of r²SCAN was 0.83 J/m² for 2 loosely measured polycrystals, MgO and Al₂O₃ (45% of their size). Two or three ordered boundaries stood for each."}, {"for": ["TiN"], "about": "DFT at 0 K in the DFT code, on the lowest form that a search with potentials found, but for any that was set aside. r²SCAN relaxed it, and PBEsol and RPBE are single points, scaled to their own bulk volumes. The boundary has the crystal's own composition. The parted faces keep the boundary's repeat, or a small multiple of it, with no larger reconstruction, and may keep part of the boundary. A larger repeat or a further search may find a weaker cut. Our energies of conducting compounds' boundaries have no lab check, as we found no usable measurement."}], "members": [{"member": "MgO", "note": "Few or none of the search's random starts led straight to this form, so a lower one may well exist.", "r²SCAN": 0.85}, {"member": "TiN", "r²SCAN": 0.62}]}]}